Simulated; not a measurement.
{"formula": "AgBSe2", "space_group": "P-1", "property": "spin–orbit splittings at the band edges", "method": {"name": "r²SCAN with spin–orbit coupling", "program": "dft", "known_error": "In our tests on 11 semiconductors with no atom heavier than tellurium, r²SCAN's split-off energies were typically 5% under the measured ones (in Carrier and Wei, arXiv:cond-mat/0403409), while its gaps are usually too narrow, and its spin splittings have had only one test against measurement (Sakano et al., arXiv:1205.3005)."}, "notes": ["The bands, and so the gap, were made self-consistent with spin–orbit coupling, with no atom moved.", "The crystal has an inversion, which with time reversal keeps every level twofold, so no band's spins are split.", "Coordinates of k are in the reciprocal axes of the conventional cell.", "The remaining notes are on the crystal's structure and ground state.", "r²SCAN+rVV10 puts Cu's and Ag's filled d levels too high, so such a compound's gap is typically 0.6 to 1.1 eV too narrow, and can close."], "caution": "The crystal's structure or ground state is in some doubt; see the notes after the results.", "structure": {"cell": {"a": 5.893, "b": 6.442, "c": 6.027, "alpha": 77.5, "beta": 63.34, "gamma": 87.25}, "sites": [["Ag", "1a", 0, 0, 0], ["Ag", "1d", 0.5, 0, 0], ["B", "2i", 0.1535, 0.3873, 0.8699], ["Se", "2i", 0.1045, 0.4382, 0.2003], ["Se", "2i", 0.3988, 0.2142, 0.6583]], "relaxed_in": "r²SCAN+rVV10", "starting_structure": "a calculated one from the Alexandria database"}, "values": {"r²SCAN_gap_without_the_coupling_eV": 1.77, "r²SCAN_gap_with_the_coupling_eV": 1.76, "valence_top_at": "near k = (0, 0.15, −0.21)", "conduction_bottom_at": "zone-boundary point k = (0, 0.5, 0.5)", "valence_spin_splitting_meV": 0, "valence_spin_splitting_coefficient_α_eV_Å": 0, "conduction_spin_splitting_meV": 0, "conduction_spin_splitting_coefficient_α_eV_Å": 0}, "ground_state": {"method": "r²SCAN+rVV10", "program": "dft", "energy_above_hull_meV_per_atom": 144, "magnetic_order": "none"}, "notes_on_the_results": {"notes": ["Without the coupling, neither edge is a threefold level that lies clear of the other bands, so no split-off energy is given.", "The remaining notes are on the crystal's structure and ground state.", "Another structure of this formula, one built by analogy with a form of CuBSe₂, in space group I-42d, lies 98 meV per atom below the crystal."]}, "run_times": {"this_property": ["r²SCAN single point (8 atoms, 48 k-points): 10 s on 4 vCPUs (AMD EPYC).", "r²SCAN single point (8 atoms, 210 k-points): 9 s on 16 vCPUs (AMD EPYC).", "r²SCAN single point with band energies (8 atoms, 48 k-points, bands at 198 k-points): 11 s on 16 vCPUs (AMD EPYC).", "r²SCAN single point with band energies, 2 runs (8 atoms, 48 k-points): 12 s (bands at 15 k-points) and 14 s (bands at 30 k-points) on 4 vCPUs (AMD EPYC).", "r²SCAN+SOC single point with band energies (8 atoms, 48 k-points, with a search for the band edges over many further k-points): 14 s on 16 vCPUs (AMD EPYC).", "Together these used 11 vCPU-minutes."]}}